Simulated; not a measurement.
{"formula": "Ba2RhF8", "space_group": "C2/m", "property": "magnetic ground state among collinear orders", "method": {"name": "r²SCAN", "program": "dft", "known_error": "On insulators without a U in our tests, it told rightly whether a magnet has a net moment or is an antiferromagnet in 124 of 135, missed measured ordered moments by 0.4 μB on average, and gave an order to 9 of 22 that really have none. Its competing phases and elements may have used one too. Put on one zero, their energies agreed within 0.13 meV per atom in nine of ten, but about one magnetic run in fifty ended in another state."}, "notes": ["The moments are spins alone, and a site's is that within a sphere whose radius is about 0.4 of its atom's shortest bond. That holds only a third to three quarters of a 4d or 5d ion's spin.", "A label such as F1 counts that element's sites, in the structure's order."], "caution": "Some of these results are doubtful; see the notes after them.", "values": {"magnetic_order": "antiferromagnetic", "kind_of_order_is_decided_in_this_method": true, "net_moment_μB_per_formula_unit": 0.0, "site_moments_μB": {"Rh": [0.57, -0.57], "F1": [0.09, -0.09]}, "list_of_orders": [{"order": "the ground state's order (spins opposed in all of the Rh–Rh pairs at 4.93 Å and none at 6.66 Å)", "energy_meV_per_magnetic_atom": -1.6}, {"order": "spins opposed in all of the Rh–Rh pairs at 4.93 Å and half at 6.66 Å", "energy_meV_per_magnetic_atom": -1.6}, {"order": "spins opposed in all of the Rh–Rh pairs at 4.93 Å and all at 6.66 Å", "energy_meV_per_magnetic_atom": -1.6}, {"order": "parallel spins", "energy_meV_per_magnetic_atom": 0}]}, "structure": {"cell": {"a": 10.653, "b": 7.985, "c": 4.927, "beta": 109.97}, "sites": [["Ba", "4i", 0.3349, 0, 0.639], ["Rh", "2a", 0, 0, 0], ["F", "4i", 0.1084, 0, 0.7682], ["F", "4i", 0.4103, 0, 0.1931], ["F", "8j", 0.1172, 0.1687, 0.2414]], "relaxed_in": "r²SCAN", "starting_structure": "a calculated one from the Alexandria database"}, "ground_state": {"method": "r²SCAN", "program": "dft", "energy_above_hull_meV_per_atom": 52}, "notes_on_the_results": {"notes": ["By their coarse meshes of k-points, the list's energies can be several meV off.", "Spins are opposed in all of the Rh–Rh pairs at 4.93 Å and in none at 6.66 Å. The spins form alternating (001) layers, 4.6 Å apart.", "This is the lowest state found from seven collinear starts. The list's distances and energies, per Rh, are from rougher runs with fewer k-points, on the structure relaxed from parallel spins. With the full k-points, and relaxed only where that promised a gain, this state lies 1.6 meV per Rh below parallel spins. Relaxing this order promised next to no gain, so its structure is the one to which the parallel start relaxed. The list leaves out further states, from 0.0 up.", "Without a U, the gap in r²SCAN of a compound with moments on an open d shell can be several times too narrow.", "The ground state leaves out spin–orbit coupling, which is strong on Rh, and can change or remove the moments, and with them the order and any gap."]}}